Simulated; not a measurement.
{"series": "Knocking atoms off Si(100)-(2×1), with one H on each dimer atom, then modified (H replaced by F: 6 in the cell, or 5.1 per nm²), along the normal", "what_changes": "the kicked atoms", "about": "These values are gathered from the members' own records, and the series may have further members that aren't given here. A pair of members is compared in the methods that have both. The methods disagree on it if two put it in opposite orders, each by more than any stated margin, and it's otherwise too close to tell if one is within that margin. Signs are counted likewise. A percentage is null where the mean size is within the margin. Agreement between methods doesn't show that they're right.", "quantities": [{"quantity": "the least kick that takes it off, in eV", "methods_and_checks": ["Molecular dynamics in r²SCAN in VASP, on few k-points, with each threshold found to within 3%. Where surfaces are compared, each has one site, chosen for its few bonds to the host, and beside a foreign atom if any is. It needn't be the easiest site. A group's atoms all get the same velocity, and the threshold for a recoil of just one of them could be quite different. A sample was searched again in other functionals. Three thresholds in r²SCAN were checked against electron-beam damage. A threshold's largest part is the energy to free an atom, which was checked by 24 elements' cohesive energies, without zero-point or spin–orbit terms. In r²SCAN those are a mean of 0.36 eV (6%) off, and the differences between elements 0.51 eV (25%), of which 94% have the right sign. The three thresholds meet the marks that were set beforehand, but those differences miss theirs, of 20%, so a comparison between elemental solids is rough."], "members": [{"member": "F from atom 73, with 1 bond to Si", "r²SCAN": 6.72}, {"member": "SiF from atom 48, with 3 bonds to Si", "note": "After a weaker kick it comes back while moving fast sideways, and might then bounce off.", "r²SCAN": 8.27}]}, {"quantity": "the frozen removal energy, in eV", "methods_and_checks": ["In VASP, on few k-points. The energy to take the kicked atoms far away with every atom frozen, theirs and the slab's, as single points on the r²SCAN structure. The slab and the free atoms are each neutral, and each the lowest that a few starting spins led to. The other methods start from r²SCAN's electronic states, and only rVV10 has long-range dispersion. Nothing relaxes, so it's more than a desorption energy. It can't be measured."], "members": [{"member": "F from atom 73, with 1 bond to Si", "r²SCAN": 5.74, "r²SCAN+rVV10": 5.78, "PBEsol": 6.11, "RPBE": 5.52, "HSE06": 5.64}, {"member": "SiF from atom 48, with 3 bonds to Si", "r²SCAN": 6.33, "r²SCAN+rVV10": 6.5, "PBEsol": 6.31, "RPBE": 5.61, "HSE06": 6.4}], "agreement": {"margin": 0.1, "all methods": {"on_each_member's_sign": {"agree": 2, "disagree": 0}, "on_each_pair's_order": {"agree": 0, "disagree": 0, "too_close_to_tell": 1}}, "r²SCAN+rVV10 against r²SCAN": {"on_each_member's_sign": {"agree": 2, "disagree": 0}, "on_each_pair's_order": {"agree": 1, "disagree": 0}, "mean_difference": 0.105, "mean_absolute_difference_as_percent_of_the_mean_size": 1.7, "mean_absolute_difference_in_changes_between_members_as_percent_of_their_mean_size": 22.0}, "PBEsol against r²SCAN": {"on_each_member's_sign": {"agree": 2, "disagree": 0}, "on_each_pair's_order": {"agree": 1, "disagree": 0}, "mean_difference": 0.175, "mean_absolute_difference_as_percent_of_the_mean_size": 3.2, "mean_absolute_difference_in_changes_between_members_as_percent_of_their_mean_size": 66.1}, "RPBE against r²SCAN": {"on_each_member's_sign": {"agree": 2, "disagree": 0}, "on_each_pair's_order": {"agree": 0, "disagree": 0, "too_close_to_tell": 1}, "mean_difference": -0.47, "mean_absolute_difference_as_percent_of_the_mean_size": 7.8, "mean_absolute_difference_in_changes_between_members_as_percent_of_their_mean_size": 84.7}, "HSE06 against r²SCAN": {"on_each_member's_sign": {"agree": 2, "disagree": 0}, "on_each_pair's_order": {"agree": 1, "disagree": 0}, "mean_difference": -0.015, "mean_absolute_difference_as_percent_of_the_mean_size": 1.4, "mean_absolute_difference_in_changes_between_members_as_percent_of_their_mean_size": 28.8}}}]}